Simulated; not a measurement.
{"formula": "V2SiTe4", "space_group": "P2_1/c", "property": "relaxed structure and formation energy", "method": {"name": "r²SCAN+rVV10", "program": "dft", "known_error": "On layered crystals in our tests, it missed measured formation enthalpies by 0.08 eV per atom and volumes by 1.9% on average. Its competing phases and elements may have used any of our builds. Put on one zero, their energies agreed within 0.13 meV per atom in nine of ten, but about one magnetic run in fifty ended in another state."}, "notes": ["The values with spin–orbit coupling rest on a further run, with no atom moved and the spins started along c. All the others leave it out.", "The hull is built from a list of measured and predicted phases of these elements, in the same method. Most of those were relaxed by a learned potential and then loosely by DFT, which in a few left the potential's cell as it was.", "In our tests the cohesive energies of 22 transition metals missed by 0.4 eV per atom on average, and a compound carries its elements' errors in proportion.", "A label such as V1 counts that element's sites, in the structure's order.", "The formation energy is relative to bcc V, diamond Si and trigonal Te.", "Our list of phases has no other structure of this formula, so none was compared.", "Without a U, the gap in r²SCAN+rVV10 of a compound with moments on an open d shell can be several times too narrow.", "r²SCAN+rVV10 can choose the wrong magnetic order, or give one to a crystal that really has none."], "structure": {"cell": {"a": 6.24, "b": 7.646, "c": 14.898, "beta": 106.96}, "sites": [["V", "4e", 0.1486, 0.0343, 0.2498], ["V", "4e", 0.3517, 0.7156, 0.2501], ["Si", "4e", 0.2499, 0.1251, 0.7503], ["Te", "4e", 0.0614, 0.2394, 0.8774], ["Te", "4e", 0.1155, 0.7378, 0.8772], ["Te", "4e", 0.3846, 0.5118, 0.6226], ["Te", "4e", 0.4379, 0.0115, 0.6229]], "relaxed_in": "r²SCAN+rVV10", "before_relaxation": {"source": "a guess, made by putting other elements into another crystal's structure, and relaxing or resizing it with learned potentials", "space_group": "P2_1/c", "cell": {"a": 6.283, "b": 7.592, "c": 15.423, "beta": 106.35}, "sites": [["V", "4e", 0.1483, 0.0381, 0.2499], ["V", "4e", 0.3518, 0.715, 0.25], ["Si", "4e", 0.2499, 0.1234, 0.7502], ["Te", "4e", 0.0562, 0.235, 0.8725], ["Te", "4e", 0.1128, 0.7341, 0.8725], ["Te", "4e", 0.3873, 0.5123, 0.6275], ["Te", "4e", 0.443, 0.0124, 0.6276]]}}, "values": {"formation_energy_eV_per_atom": -0.408, "energy_above_hull_meV_per_atom": 67, "cohesive_energy_eV_per_atom": 3.94, "band_gap_eV": 0.84, "gap_is_direct": false, "least_direct_gap_eV": 0.91, "density_g_per_cm3": 6.26, "volume_Å3_per_atom": 24.28, "magnetic_order": "ferrimagnetic", "kind_of_order_is_decided_in_this_method": true, "net_moment_μB_per_formula_unit": 0.0, "formation_energy_with_spin_orbit_eV_per_atom": -0.401, "band_gap_with_spin_orbit_eV": 0.82, "dimensions_of_bonding": 2, "is_polar": false, "nearest_neighbours_Å": {"Si–Te": 2.65, "V–Si": 2.68}, "neighbours": {"V1 and V2": "2 Si at 2.68 to 2.77 Å, 6 Te at 2.74 to 2.87 Å and 1 V at 2.75 Å [VTe₆ trigonal prism]", "Si": "4 Te at 2.65 Å and 4 V (2 at 2.68 and 2 at 2.77 Å)", "Te1, Te2, Te3 and Te4": "1 Si at 2.65 Å and 3 V at 2.74 to 2.87 Å"}, "lowest_mixture_of_other_formulas": [{"formula": "VTe2", "space_group": "Pa-3", "share_of_atoms": 0.729, "formation_energy_eV_per_atom": -0.547, "structure_is_by_analogy": true}, {"formula": "Si2Te3", "space_group": "P1", "share_of_atoms": 0.143, "formation_energy_eV_per_atom": -0.097, "structure_is_from": "our own calculations"}, {"formula": "VSi2", "space_group": "P6_222", "share_of_atoms": 0.129, "formation_energy_eV_per_atom": -0.493, "structure_is_from": "the Materials Project"}], "energy_above_that_mixture_meV_per_atom": 67}, "notes_on_the_results": {"notes": ["DFT reaches this structure both by itself and after a learned potential has taken the relaxation's first steps. No distortion of lower symmetry was looked for, except any that an order of spins or orbitals brings, so the crystal may be unstable against one.", "Through its 6 Te, each V shares a face with 1 V, and edges with 4 V and 3 Si. Through its 4 Te, Si shares edges with 6 V.", "The strongest bonds, judged by their lengths, form layers, and the shortest contact between those is Te–Te at 3.96 Å.", "The relaxed crystal is itself among the listed phases, one built by analogy with a form of Nb₂SiTe₄.", "Its opposed V moments are equal, as in an antiferromagnet, and it counts as ferrimagnetic only because no symmetry relates their sites.", "The band gap runs from the top of the valence bands at a point near k = (0.37, 0, −0.68) in the spin of the positive moments to the bottom of the conduction bands at the zone-boundary point k = (0, 0, 0.5) in the other. The least direct gap within one spin lies at a point near k = (0.3, 0, −0.44). Here k is in the reciprocal axes of the conventional cell."]}, "run_times": {"relaxation_and_ground_state": ["The learned potential PET-OMat, first guess at the structure, which DFT may not use (28 atoms): 15 s on 4 vCPUs (AMD EPYC).", "r²SCAN+rVV10 single point, 44 runs (spin-polarised): from 85 s to 9.2 min (both of those: 28 atoms, 24 k-points, light settings) on 16 vCPUs (AMD EPYC), summing to 2.5 h.", "r²SCAN+rVV10 relaxation, 11 runs (28 atoms): from 14 s (30 k-points, 2 steps) to 3.3 min (60 k-points, spin-polarised, 16 steps) on 16 vCPUs (AMD EPYC), summing to 9.9 min.", "r²SCAN+rVV10 single point, 17 runs: from 8 s (28 atoms, 24 k-points, light settings) to 55 s (28 atoms, 24 k-points, spin-polarised, light settings) on 16 vCPUs (AMD EPYC), summing to 7.2 min.", "r²SCAN+rVV10 single point with band energies, 4 runs (28 atoms, spin-polarised): from 29 s (24 k-points, bands at 22 k-points) to 97 s (60 k-points, bands at 92 k-points) on 16 vCPUs (AMD EPYC), summing to 4.0 min.", "r²SCAN+rVV10+SOC single point with band energies (28 atoms, 24 k-points, bands at 22 k-points): 2.0 min on 16 vCPUs (AMD EPYC).", "Together these used 46 vCPU-hours."]}}